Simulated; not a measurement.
{"formula": "Sr3LaMn4O10", "space_group": "Pm", "property": "orbital make-up of the electronic states", "method": {"name": "r²SCAN+U (U = 1.7 eV on Mn), with Löwdin's projections of the states", "program": "our DFT code", "known_error": "In our tests on eleven compounds of Cr to Ni, VASP's U, which acts on other orbitals than our DFT code's, gave the d states 1 to 9 points more of the valence edge, in one made the lowest empty state another band's, and moved the d states' centre up by up to 0.4 eV and the anion's p down by up to 0.6 in the five where those were compared, while another choice of orbitals often changes a share by 10 to 60% of itself."}, "notes": ["Our DFT code projects the states on free atoms' orbitals, made orthogonal by Löwdin's method, and our own script averages over energy, so counts and shares are approximate.", "A shell's centre is the mean energy of the middle 80% of its filled states, over all its element's atoms, and its marks are the means around their 10% and 90% points. Its count includes its share of the bonds, so a formally empty shell has one too.", "What a shell has below the lowest energy that is counted, as in the 2s bands of N, O and F, is left out, so its count can be short.", "Energies are from the Fermi level, and states are counted down to −12 eV. A shell may have gaps between its marks, so its centre is a mean and needn't be a level. Weight in a distant band can pull a mark far out, and the centre too.", "The U lowers the filled states of the shell that it acts on and raises the empty ones, so these figures depend on its size.", "Densities of states are of both spins, and are converged to about 5%, except beside narrow peaks and in dips. Those at the Fermi level are averaged over about 0.1 eV, so beside a steep edge they take in its tail.", "The rest of the states lies in shells that aren't named, such as most elements' outer s, or in no orbital, as between the atoms. Most metals' empty p shells aren't projected on, so their neighbours' counts and shares take in part of that weight.", "The empty d shell of Sr is projected on for the shares, and not for the counts.", "The d shells of Sr and La are wide enough to take in part of the neighbours' states, so their weight in the filled states and at the Fermi level can be too high.", "The f shell of La is empty in the free atom, so its count is mixed in from other states, and its weight in the filled states and at the Fermi level depends much on the projection.", "The remaining notes are on the crystal's structure and ground state.", "r²SCAN+U can choose the wrong magnetic order, or give one to a crystal that really has none."], "caution": "The crystal's structure or ground state is in some doubt; see the notes after the results.", "structure": {"cell": {"a": 5.517, "b": 3.931, "c": 10.678, "beta": 89.93}, "sites": [["Sr", "1a", 0, 0, 0], ["Sr", "1a", 0.0866, 0, 0.51], ["Sr", "1a", 0.4999, 0, 0.7754], ["La", "1a", 0.5981, 0, 0.2765], ["Mn", "1b", 0.0231, 0.5, 0.7608], ["Mn", "1b", 0.068, 0.5, 0.2582], ["Mn", "1b", 0.5211, 0.5, 0.0204], ["Mn", "1b", 0.5632, 0.5, 0.5213], ["O", "1a", 0.0781, 0, 0.2477], ["O", "1a", 0.4992, 0, 0.0446], ["O", "1a", 0.5779, 0, 0.5262], ["O", "1a", 0.9988, 0, 0.7453], ["O", "1b", 0.2468, 0.5, 0.9153], ["O", "1b", 0.2913, 0.5, 0.6386], ["O", "1b", 0.3643, 0.5, 0.352], ["O", "1b", 0.7468, 0.5, 0.8682], ["O", "1b", 0.7822, 0.5, 0.1466], ["O", "1b", 0.8455, 0.5, 0.414]], "relaxed_in": "r²SCAN+U (U = 1.7 eV on Mn)", "starting_structure": "a calculated one from the Materials Project"}, "values": {"filled_shells": {"La 5d": {"electrons_per_atom": 1.2, "centre_eV": -4.69, "lower_mark_eV": -6.5, "upper_mark_eV": -2.8}, "La 4f": {"electrons_per_atom": 0.2, "centre_eV": -3.63, "lower_mark_eV": -5.9, "upper_mark_eV": -2.3}, "Mn 3d": {"electrons_per_atom": 5.0, "centre_eV": -4.61, "lower_mark_eV": -6.5, "upper_mark_eV": -2.0}, "O 2p": {"electrons_per_atom": 5.1, "centre_eV": -4.12, "lower_mark_eV": -6.3, "upper_mark_eV": -2.3}}, "states_at_the_fermi_level_per_eV_per_atom": 0.076, "mean_states_per_eV_per_atom_in_ranges_from_the_fermi_level": {"−1.5 to 0 eV": 0.043, "−0.3 to 0 eV": 0.076, "0 to 0.3 eV": 0.081, "0 to 1.5 eV": 0.11}, "shares_at_the_fermi_level_percent": {"Mn 3d": 50, "O 2p": 37, "Sr 4d": 1, "the rest": 11}, "states_at_the_fermi_level_per_eV_per_atom_of_its_element": {"Sr 4d": 0.005, "La 5d": 0.006, "La 4f": 0.004, "Mn 3d": 0.17, "O 2p": 0.051}}, "ground_state": {"method": "r²SCAN+U", "program": "our DFT code", "energy_above_hull_meV_per_atom": 1, "magnetic_order": "ferrimagnetic", "kind_of_order_is_decided_in_this_method": false}, "notes_on_the_results": {"notes": ["Within 1.5 eV of the Fermi level the density of states, per eV and atom and averaged over about 0.1 eV, is highest (0.23) at +1.10 eV. It stays above half of that from +0.88 to +1.33 eV. Unaveraged, it is under 0.002, as in a gap or a very light band, from about −1.39 to −1.09 eV.", "The remaining notes are on the crystal's structure and ground state.", "The electrons with a U may settle in several states, and this is the lowest that a search found in this cell.", "The ground state's Fermi level lies about 1.1 eV above a gap of about 0.3 eV, with 1 electron between them for every 18 atoms.", "The crystal comes out as a metal with its U, which suits insulators: a U favours moments, and an order of charges or orbitals that would open a gap can be missed."]}, "run_times": {"this_property": ["Our DFT code, r²SCAN+U single point with density of states, 2 runs (18 atoms, 252 k-points, 1,224-point k-mesh for the density of states, spin-polarised): 4.1 to 4.5 min each on 16 vCPUs (AMD EPYC).", "Of these, the runs added for the analysis of the shells (methods run: r²SCAN+U) used 65 vCPU-minutes.", "Of these, the runs added for the analysis of the Fermi level (methods run: r²SCAN+U) used 71 vCPU-minutes.", "A calculation may also rest on runs that weren't added for it."]}}